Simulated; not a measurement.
{"formula": "Zr2TlC", "space_group": "P6_3/mmc", "property": "Seebeck coefficient against doping and temperature", "of": {"carriers": "electrons"}, "method": {"name": "Boltzmann equation at a constant relaxation time, on r²SCAN's bands with spin–orbit coupling", "program": "The DFT code and BoltzTraP2 26.3.1", "known_error": "In our tests on six undoped semimetals at 300 K, it had the wrong sign in four, and missed the measured coefficients by 9 to 177 μV/K. In later tests with the DFT code on ScAs and WSi₂, whose bands overlap by over 1 eV, it had the right signs, and missed their small coefficients by up to 7 μV/K. Our only test on a doped crystal whose bands overlap by over 0.1 eV in r²SCAN was Cu₃SbSe₄, which is really a semiconductor, and there it missed measured coefficients by up to 340 μV/K. Our checks add no k-points between the lines that a note describes, so a value can occasionally be off by several times what they show, above all where many bands cross near an edge, as in a supercell."}, "notes": ["Each mass is that of one parabolic band with as many electrons and the same conductivity or Seebeck coefficient. Those are of the electrons alone, and count the undoped crystal's own among them. The Seebeck mass is null where no such band was found.", "The values without an axis are for grains of all orientations side by side.", "While one sign of carrier conducts, the coefficient depends on how the relaxation time changes with energy, and not on its length. The second set of values has scattering in proportion to the density of states, which in doped crystals missed measurements by more, nearly always falling short, and sometimes had the wrong sign. Among undoped semimetals it had the measured sign in CoSi, NbP, NbAs, TaAs and ScAs, but on r²SCAN's bands not in Fe₂VAl.", "Doping only moves the Fermi level in the static crystal's bands, which is crude at 10²¹ per cm³. Phonon drag and polarons are left out, and whether the crystal can be so doped or so heated isn't calculated."], "caution": "Some of these results are doubtful; see the notes after them.", "values": {"net_doping_per_cm3": [1e+18, 1e+19, 1e+20, 1e+21], "seebeck_coefficient_microvolt_per_K": {"300 K": [10, 10, 10, 7], "600 K": [16, 16, 16, 14], "900 K": [20, 20, 20, 19]}, "seebeck_coefficient_with_scattering_by_density_of_states_microvolt_per_K": {"300 K": [-16, -16, -15, -3], "600 K": [-16, -16, -15, -8], "900 K": [-13, -13, -12, -7]}, "seebeck_coefficient_by_axis_microvolt_per_K": {"a": {"300 K": [10, 10, 10, 8], "600 K": [17, 17, 17, 15], "900 K": [22, 22, 22, 22]}, "c": {"300 K": [13, 13, 13, -7], "600 K": [-2, -2, -2, -13], "900 K": [-18, -18, -18, -24]}}, "conductivity_over_relaxation_time_1e18_per_ohm_m_s": {"300 K": [290, 290, 290, 260], "600 K": [290, 290, 290, 270], "900 K": [290, 290, 290, 270]}, "conductivity_over_relaxation_time_by_axis_1e18_per_ohm_m_s": {"a": {"300 K": [410, 410, 400, 370], "600 K": [410, 410, 400, 380], "900 K": [400, 400, 400, 380]}, "c": {"300 K": [53, 53, 52, 49], "600 K": [53, 53, 53, 54], "900 K": [54, 54, 54, 57]}}, "undoped_seebeck_coefficient_microvolt_per_K": {"300 K": 10, "600 K": 16, "900 K": 20}, "undoped_seebeck_coefficient_with_scattering_by_density_of_states_microvolt_per_K": {"300 K": -16, "600 K": -16, "900 K": -13}, "undoped_seebeck_coefficient_by_axis_microvolt_per_K": {"a": {"300 K": 10, "600 K": 17, "900 K": 22}, "c": {"300 K": 13, "600 K": -2, "900 K": -18}}, "undoped_conductivity_over_relaxation_time_1e18_per_ohm_m_s": {"300 K": 290, "600 K": 290, "900 K": 290}, "undoped_conductivity_over_relaxation_time_by_axis_1e18_per_ohm_m_s": {"a": {"300 K": 410, "600 K": 410, "900 K": 400}, "c": {"300 K": 53, "600 K": 53, "900 K": 54}}, "undoped_carriers_of_each_sign_per_cm3": {"300 K": 7.6e+21, "600 K": 7.6e+21, "900 K": 7.6e+21}, "fermi_level_above_the_conduction_band_bottom_eV": {"300 K": [0.91, 0.91, 0.92, 0.98], "600 K": [0.92, 0.92, 0.93, 0.99], "900 K": [0.93, 0.93, 0.94, 1.0]}, "conductivity_mass_in_electron_masses": {"300 K": [1.8, 1.8, 1.9, 2.1], "600 K": [1.8, 1.8, 1.8, 2.0], "900 K": [1.8, 1.8, 1.8, 2.0]}, "seebeck_mass_in_electron_masses": {"300 K": [null, null, null, null], "600 K": [null, null, null, null], "900 K": [null, null, null, null]}, "overlap_of_these_bands_eV": 1.91}, "structure": {"cell": {"a": 3.38, "c": 14.995}, "sites": [["Zr", "4f", "1/3", "2/3", 0.5819], ["Tl", "2c", "1/3", "2/3", 0.25], ["C", "2a", 0, 0, 0]], "relaxed_in": "r²SCAN", "starting_structure": "a calculated one from the Materials Project"}, "ground_state": {"method": "r²SCAN", "program": "dft", "energy_above_hull_meV_per_atom": 0, "magnetic_order": "none"}, "notes_on_the_results": {"notes": ["The undoped crystal's own electrons and holes change the coefficient by 10 μV/K or more up to 10²¹ per cm³ at 300 K, up to 10²¹ at 600 K and up to 10²¹ at 900 K, and the second set's often at heavier doping and lower temperature too. Those values, of which some even have their sign reversed, hang on the overlap, and on giving electrons and holes the same relaxation time. r²SCAN can close a real gap. HSE06 gives these bands no gap.", "The bands have an overlap of 1.91 eV, against an overlap of 1.98 eV without spin–orbit coupling. A narrow gap or an overlap can change much with the method, and these results with it.", "The sums count the calculated bands' states within 1.2 eV of the band edges, with BoltzTraP2's limit on the Fermi function's argument (fd._FD_XMAX) set to 60. For the second set, our script finds the mean squared velocity at each energy in bins of 0.005 meV, on up to eight randomly shifted k-meshes.", "BoltzTraP2 interpolated the bands from 2,019 k-points that symmetry leaves distinct, and misses further points in and around the overlap by about 4 meV. The crystal's lattice planes lie up to 15.0 Å apart, so each k-point near a band edge was put on a line of 12 across the zone, at right angles to those planes. As a check, the sums were repeated with lines of half as many, and with a Fourier series that is smoother from one line to the next, and on a coarser mesh of the interpolated bands, each time with other random shifts. That changes the given tables of Seebeck coefficients and conductivities by 2% or less, with a coefficient's size taken as at least 86 μV/K and at most 500.", "If the real crystal has a gap, even HSE06 may leave it too narrow or closed, since the structure was relaxed without one, which can move the bonds that set it.", "The undoped values hang on the overlap, and the coefficient above all on the assumption that electrons and holes have the same relaxation time. At 300, 600 and 900 K the two sets disagree even in its sign, so the bands alone don't settle it.", "No doping that was calculated gives the coefficient the carriers' own sign, so they have no power factor."]}, "run_times": {"this_property": ["r²SCAN+SOC single point with band energies, 4 runs (8 atoms, 432 k-points): from 8 s (bands at 32 k-points) to 29 s (bands at 249 k-points) on 16 vCPUs (AMD EPYC), summing to 90 s.", "r²SCAN+SOC single point with band energies, 6 runs (8 atoms, 432 k-points, bands at 220 k-points): 85 s to 4.6 min each on 4 vCPUs (Intel Xeon), summing to 16 min.", "BoltzTraP2, band interpolation and Boltzmann transport, 4 runs (8 atoms, 10 bands): from 78 s to 4.1 min (both of those: 2,019 irreducible k-points) on 4 vCPUs, summing to 11 min.", "Together these used 2.2 vCPU-hours."]}}